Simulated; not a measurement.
{"material": "amorphous SiO₂/largely crystalline HfO₂ with an oxide layer of 75% P and 25% Dy", "family": "dipole layers between amorphous silica and largely crystalline hafnia", "design": {"dopant": "Dy", "codopant": "P", "share": 75}, "added_cations_1e14_per_cm2": {"Dy": 1.81, "P": 5.44}, "method": "Learned potentials made this structure. NEP89 quenched the two films, and PET-MAD relaxed them, and then, with every mass set to 25 u, melted the middle of the stack at 5000 K, held it at 3200 K for 4.5 ps, cooled it to 1400 K in 9 ps and then to 100 K, and relaxed it. r²SCAN in our DFT code at 500 eV (PAW, Γ point, dipole correction) then relaxed it for up to 12 steps, towards 0.12 eV/Å. Atoms tagged 0 stayed where the potentials put them, and those tagged 2 moved as one body. The undoped stacks' and crystalline oxides' values were calculated beforehand in our DFT code, with the same PAW files. A threshold shift is the vacuum step of a blank, which is the same stack with a layer of HfO₂, less this stack's. The learned potential is poor for open 4f shells, so it melted Y in place of Dy, and only the DFT relaxation tells the two apart. There Dy is trivalent, with its 4f electrons held in the core, so their levels are left out of the gap. In trials with P alone, no chain of bonds joined the silica to the hafnia in 3 of 16 cells. The shift of such a cell is that of two separate faces with the oxide between them, and not of a bonded gate stack.", "check_against_measurements": {"summary": "This method missed its check against measured shifts twice. At first, against the stack with no layer, only three of La, Al, Y, Mg and Sc had the right sign, where four were asked. The blank was brought in after that, and Ti, Ta, Sr and three lanthanides were tried, the last with Y standing in for them in the melt. Differences between layers were then 0.32 V off (root mean square), where 0.25 was allowed and predicting no change gives 0.44. Against the blank, ten of the 11 shifts were too negative, and two of the three measured as positive weren't reproduced. The most negative shift was about twice the largest reported for it, and for the four new elements with negative measured shifts, differences were no better than predicting none. So the check supports a large change's direction, and not its size. Most measured doses are unknown, and two values are inferred from abstracts. The other elements, and the gap, thickness and energy, are unchecked.", "properties": {"threshold shift": {"bar": "missed, with differences between layers 0.32 V off, where 0.25 was allowed and predicting no change gives 0.44, and two of three measured positive shifts not reproduced", "least_change_taken_as_resolved": "0.75 V"}}}, "limits": "There is no silicon channel, gate metal or fixed charge, and the layer was put at the interface by hand. The potentials have no explicit long-range electrostatics. PET-MAD's energies favour large dipoles more than r²SCAN's do, so it probably exaggerates differences between layers. The slab's free faces can set its gap. The melt's height is fixed by an assumed volume for each oxide, which the added thickness mostly repeats.", "caution": "Some of these results are doubtful; see the notes after them.", "zero_of_the_shifts": "The blank only adds HfO₂ to HfO₂, which should shift nothing, yet its vacuum step lies 0.26 ± 0.05 V from that of the stack with no layer, for an unknown cause. So the zero of these shifts is unsure by about that much, and those from the blank were mostly more negative than the measured ones.", "cells": 126, "threshold_shift_V": {"mean": -0.463, "standard_error": 0.103}, "added_thickness_angstrom": {"mean": 3.539, "standard_error": 0.029}, "slab_gap_r2SCAN_plus_HSE06_opening_eV": {"mean": 4.803, "standard_error": 0.073}, "energy_per_cation_from_crystalline_oxide_eV": {"mean": -0.771, "standard_error": 0.036}, "single_cells_shifts_V": [-1.01, -0.63, -1.15, -1.31, -1.95, 1.05, -1.31, -1.32, -1.04, 0.0, -1.11, -2.43, -1.24, -0.42, -0.4, 1.04, -1.26, 0.01, 0.47, -2.16, -0.88, -0.9, -2.06, 0.31, -0.01, -0.98, -0.84, -0.6, -1.12, -0.39, -1.9, 0.27, -0.53, -1.03, 0.37, -2.53, -1.51, -1.23, 1.16, -0.46, 0.92, -1.43, -1.0, -0.81, 0.9, -0.22, 2.54, 1.12, 1.45, 0.33, -2.69, -1.25, -0.78, -0.19, -0.83, -0.25, 0.41, -1.03, -1.95, -0.49, -0.28, -1.66, -1.66, 0.52, -0.46, -2.27, 0.02, 1.63, 0.18, 1.71, 1.71, -4.63, 0.56, 0.27, 0.4, 0.08, -1.52, 0.38, -0.31, -0.94, -0.07, -0.09, -1.41, 0.88, -1.72, 0.89, 0.19, -0.04, 1.41, 0.99, 1.34, 0.2, -2.01, -1.91, -1.71, 1.16, -1.04, -2.97, -0.22, -0.88, 0.61, -0.15, 0.1, -1.81, -1.28, 0.51, -0.02, 1.47, 0.83, -1.2, -1.57, 0.24, -0.0, -2.48, 0.52, -0.47, -0.31, -0.27, 0.25, 0.64, -0.19, -1.46, -0.58, -0.5, 0.44, -2.06], "report": "Means over 126 cells, each ± its standard error. Learned potentials melted, quenched and relaxed them, and r²SCAN relaxed their middles further.\nLeft out: 2 because the gap was under 0.2 eV.\nThreshold shift from the blank: −0.46 ± 0.10 V. Single cells scatter by 1.15 V, with quartiles of −1.24, −0.41 and +0.32 V.\nThat is a dipole of −0.17 ± 0.04 D for each added cation, counted positive where the hafnia's side is positive.\nFrom the stack with no layer, the shift would be −0.19 ± 0.11 V. The check against measurements didn't settle which zero is better.\nFormal ionic charges on the same atoms, with no electronic screening, would give −1.29 ± 0.42 V from the blank.\nIn 4 of the cells, HSE06 at fixed atoms moves the shift by −0.06 ± 0.02 V. That isn't included.\nMeasured with Dy alone, in other stacks: about −0.25 V from a 1 nm cap, of which an unknown share reached the interface (Van Elshocht et al., Journal of Vacuum Science and Technology B 27, 209, 2009).\nNo measured shift was compared for P.\nDy: effective coordination number 5.0, with Dy–O bonds of 2.25 Å. Of its oxygens, 19% also bind Si and 40% Hf. Its depths have a standard deviation of 1.7 Å.\nP: effective coordination number 3.9, with P–O bonds of 1.54 Å. Of its oxygens, 16% also bind Si and 56% Hf. Its depths have a standard deviation of 1.8 Å.\nAgainst the stack with no layer, Si–O–Si bridges change by +1.0 ± 0.2 a cell, and oxygens on just one Si by −2.0 ± 0.3. Against the blank, whose HfO₂ itself opens about two bridges, they change by +3.1 ± 0.1 and −6.1 ± 0.3.\nCells with an O–O bond: 1.\nThickness added to the stack with no layer: +3.54 ± 0.03 Å. The melt was held 3.50 Å taller, by an assumed 48.2 Å³ for each added cation with its oxygen, so this thickness mostly repeats an input.\nGap of the whole slab: 4.80 ± 0.07 eV, against 5.09 in the blank. It is r²SCAN's mean of 3.78 eV, plus the 1.03 eV that HSE06 adds in 4 of the cells.\nIn r²SCAN the highest filled state lies 95% on O, with 33% in the two unmelted outer layers. In r²SCAN the lowest empty state lies 47% on O, 44% on Hf, 7% on Si, with 64% in the two unmelted outer layers. A state's shares are as our DFT code divides it among the atoms, and another division would give other shares.\nEnergy to take in a cation from Dy₂O₃ (space group 206, relaxed in r²SCAN in VASP) and P₂O₅ (space group 62, relaxed in r²SCAN in VASP): −0.77 ± 0.04 eV. It includes what the fast quench leaves in the glass.\nThe learned potential is poor for open 4f shells, so it melted Y in place of Dy, and only the DFT relaxation tells the two apart. There Dy is trivalent, with its 4f electrons held in the core, so their levels are left out of the gap.\nIn trials with P alone, no chain of bonds joined the silica to the hafnia in 3 of 16 cells. The shift of such a cell is that of two separate faces with the oxide between them, and not of a bonded gate stack.\nr²SCAN's root mean square force on the melted atoms was 0.25 eV/Å before it relaxed them. The largest force left in a cell has a median of 0.10 eV/Å, and is at most 2.96.", "notes_on_the_results": {"known_limit": "Where our DFT code holds a lanthanide's 4f shell in the core, it uses pslibrary's PAW files with an added f projector. That projector was set by agreement with VASP, so a repeat in VASP isn't wholly independent. "}, "run_times": ["melt and quench of 2 cells with the learned potential PET-MAD, 64 runs (170 atoms): 3,767 to 6,128 s each on 4 vCPUs (AMD EPYC).", "r²SCAN relaxation in our DFT code, 128 runs (170 atoms): 126 to 942 s each on 16 vCPUs (AMD EPYC, Intel Xeon).", "HSE06 single point in our DFT code, 4 runs (170 atoms): 458 to 932 s each on 16 vCPUs (AMD EPYC, Intel Xeon)."]}